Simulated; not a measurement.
{"formula": "EuPtAs", "space_group": "I4_1md", "property": "surface energy and work function", "of": {"face": "(1 1 2)", "terminations": ["Pt, with Eu at 0.46 Å beneath it as cut", "As, with Eu at 0.45 Å beneath it as cut"]}, "method": {"name": "r²SCAN on a slab", "program": "dft", "known_error": "In our r²SCAN tests on four faces of Fe and Ni, work functions were 0.25 to 1.0 eV too low, and Fe's mean surface energy matched measurement; other magnets' are untested."}, "notes": ["The slab was started in the crystal's magnetic order, and no other was tried at the face.", "The surface stress is rough: in our test on one face of a metal, it went from 0.8 to 1.9 N/m with the mesh and the thickness.", "The moments are sizes, for each element's outermost atoms, however deep those lie. Each is within a sphere whose radius is about 0.4 of its atom's shortest bond, so a change in that bond at the face changes the value by that alone.", "The cut breaks 12.5 Eu–As (3.22 to 3.29 Å), 12.5 Eu–Pt (3.23 to 3.27 Å) and 4.2 Pt–As (2.46 Å) bonds per nm², for the two new faces together.", "The slab's two sides differ, so its energy and stress are their means, and any pair of numbers is in the order of the terminations.", "The slab is bare and stoichiometric. A learned potential (PET-OMat) chose its cut and starting positions, from which r²SCAN relaxed it, with its middle held. A reconstruction may have been missed, and no other thickness was tried.", "The values leave out spin–orbit coupling.", "The remaining notes are on the crystal's structure and ground state.", "r²SCAN can make the volume of a compound of divalent Eu 5% too small. It also binds trivalent Eu too weakly, by about 0.6 eV for each Eu atom beyond its usual error, in our test against measurement.", "r²SCAN puts europium's filled 4f states too high, which often closes a gap.", "r²SCAN can choose the wrong magnetic order in a metal."], "caution": "The crystal's structure or ground state is in some doubt; see the notes after the results.", "structure": {"cell": {"a": 4.215, "c": 14.988}, "sites": [["Eu", "4a", 0, 0, 0], ["Pt", "4a", 0, 0, 0.4166], ["As", "4a", 0, 0, 0.5817]], "relaxed_in": "r²SCAN", "starting_structure": "a calculated one from the Materials Project", "slab": {"atoms": 48, "thickness_A": 11.1, "surface_cell": {"a": 10.03, "b": 10.03, "gamma": 107.1}}}, "values": {"mean_surface_energy_J_per_m2": 0.88, "work_function_eV": [3.79, 3.88], "mean_tensile_surface_stress_averaged_over_directions_N_per_m": 0.7, "outer_atoms_move_out_from_slab_middle_A": [{"Pt": -0.35}, {"As": -0.09}], "moment_within_spheres_of_topmost_atoms_μB": [{"Eu": 6.73}, {"Eu": 6.78}], "their_moment_within_spheres_in_the_crystal_μB": [{"Eu": 6.74}, {"Eu": 6.74}]}, "ground_state": {"method": "r²SCAN", "program": "dft", "energy_above_hull_meV_per_atom": 0, "magnetic_order": "antiferromagnetic", "kind_of_order_is_decided_in_this_method": false}, "notes_on_the_results": {"notes": ["The remaining notes are on the crystal's structure and ground state.", "The magnetic order is undecided, since the lowest states are too close to rank with confidence.", "Spin–orbit coupling takes the ground state's density of states at the Fermi level from 0.73 to 1.20 per eV per atom. So large a change may come from a sharp peak, and is then unreliable."]}, "run_times": {"this_property": ["The learned potential PET-OMat, first guess at the structure, which DFT may not use (24 atoms): 10 s on 4 vCPUs (AMD EPYC).", "The learned potential PET-OMat, screening and relaxations of candidate slabs, 3 runs (at most 96 atoms): from 58 s (1 face) to 2.7 min (10 faces) on 16 vCPUs, summing to 4.8 min.", "r²SCAN relaxation in a fixed cell, 5 runs (48 atoms, spin-polarised, cell with vacuum): from 2.2 min (25 k-points, 4 steps) to 15 min (25 k-points, 6 steps) on 16 vCPUs, summing to 38 min.", "r²SCAN single point, 8 runs (spin-polarised): from 2.4 min (24 atoms, 441 k-points) to 13 min (48 atoms, 49 k-points, cell with vacuum) on 16 vCPUs, summing to 59 min.", "Together these used 27 vCPU-hours.", "These runs were for 5 cuts of its faces together."]}}